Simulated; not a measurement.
{"what": "The passage of one Se atom through monolayer h-BN with a divacancy.", "series": ["Non-metal atoms through monolayer h-BN with a divacancy (the atom changes)", "Se atoms through openings in monolayer h-BN (the opening changes)", "Se atoms through sheets with a divacancy (the sheet changes)"], "method": "Plane-wave PAW DFT in VASP 6.6.1, with Gaussian smearing of 0.01 eV, and a correction of the energy for the cell's dipole. Structures, and every value that names no other method, are from r²SCAN+rVV10 on Γ alone, at its own lattice constant. Structures, paths and vibrations are on quicker settings (450 eV, coarser grids and softer datasets), and the values under energies are single points at 500 eV. At each minimum and top the next lower total moment was tried too. So was the next higher, if the free guest and the empty sheet have that much, if moments were opposed, or if the gap for turning a spin was under 1.2 eV. Where a low-lying state had two or more unpaired electrons on separate atoms, one start with those opposed was tried as well. The values of HSE06+D3(BJ), rev-vdW-DF2, RPBE+D3(0) are single points at those structures, from r²SCAN+rVV10's lowest spin state and any of another total within 0.4 eV, and not their own minima or saddles. D3 is added by the library dftd3, with no three-body term. The periodic cell is neutral, with one guest, and the sheet free-standing, with no substrate or field. Spin is collinear, with no spin–orbit coupling. Energies are static, with no zero-point or thermal terms, except where they say so.", "search": "The learned potential PET-MAD-S 1.6 proposed the structures: it dropped the atom on up to ten spots of each face (or of one, where they're alike) and put it at 16 random places in the sheet, all within 2.5 Å of the defect's middle, and relaxed 10 ways through, of which 1 had its minima relaxed in DFT. The minima and tops given here were then relaxed in r²SCAN+rVV10, with every atom free and the cell fixed, by our own optimiser. A hop's images were roughly relaxed across it, each with a spring to its proposed place, and its saddle was then converged with no spring. A saddle's order was tested only in the guest's own vibrations. The atom was also dropped into the widest channel in r²SCAN+rVV10 itself, and straight over the potential's best landing if that lay within the sheet and no other drop had reached it. The path is the lowest over all those hops, which may be joined through copies by symmetry. Hops that looked far lower than the highest weren't climbed. No path was tried on which the atom stays behind in place of one of the sheet's, or carries one away, so a lower route may exist.", "lab_check": "This kind missed its only measured barrier: r²SCAN+rVV10 gives 4.2 eV for H through flat graphene, four times the 1.0 eV that one lab infers for it (Sun et al., arXiv:1912.09220), perhaps of another process. H's binding to graphene is within 3% of a value inferred from its lifetime on graphite, and Si's bond in graphene's vacancy within 4% of its imaged length. Six of seven observed sites or moments are right. The exception is H on h-BN, which is seen on B in a thin film, and here rests unbonded. Nothing is checked for the chalcogenides, or for a barrier at a defect.", "known_errors": "The search can miss a lower path or minimum. Two random cases that were searched again, harder and from another seed, gave the same within 1 meV, which is too few to say how often. The cell's size is still untested for atoms. The other functionals are at the main one's lattice constant, so part of their spread is strain. In graphene and h-BN, RPBE gains about 0.8 eV for each Å by which the sheet's bonds lengthen in all, which can be most of a low barrier, and rev-vdW-DF2 a third of that. ", "definitions": "A minimum counts if the guest has pulled none of the sheet's atoms from its place and lies within 3.3 Å of the defect's axis, or else only where no other was found. A landing is the lowest such one that an atom dropped from that side relaxed into, which can lie within the sheet, or any lower one on the paths at over 0.5 Å from the middle on that side, if the way from there has the same top. A barrier is the path's top over that landing, so it leaves out the energy to get away again afterwards. The binding energy is the free atom's and the empty sheet's, less that of the deepest minimum that counts, which needn't lie on the path. A height is over the sheet's middle plane, as that lies about the atom. ", "empty_sheet": {"cell": "B35N35", "lattice_constant_A": 2.498, "faces_are_alike": true, "widest_straight_channel_radius_to_the_nuclei_A": 1.8, "buckling_A": 0.03, "cell_moment_muB": 0, "gap_between_the_cells_levels_at_Γ_eV": {"r²SCAN+rVV10": 2.36, "HSE06+D3(BJ)": 3.51}, "about": "It was relaxed from the lowest form that an earlier search, in our DFT code, had found from starts near the plain cut. One whose atoms have hopped to other sites could be lower.", "largest_move_as_the_opening_relaxed_A": 0.34}, "free_atom_moment_muB": {"r²SCAN+rVV10": 2.0, "HSE06+D3(BJ)": 2.0, "rev-vdW-DF2": 2.0, "RPBE+D3(0)": 2.0}, "outcome": "In r²SCAN+rVV10 the top lies 5.6 eV under the free atom, so the barrier and any rate are only those of moving between two bound sites, and not of getting free. In r²SCAN+rVV10 the opening holds the atom 5.6 eV more tightly than the perfect sheet's face does, so getting away costs more than passing.", "energies": {"barrier_from_above_eV": {"r²SCAN+rVV10": 0.38, "HSE06+D3(BJ)": 0.37, "rev-vdW-DF2": 0.45, "RPBE+D3(0)": 0.49}, "binding_energy_eV": {"r²SCAN+rVV10": 6.02, "HSE06+D3(BJ)": 6.18, "rev-vdW-DF2": 5.67, "RPBE+D3(0)": 5.17}, "top_over_the_free_atom_eV": {"r²SCAN+rVV10": -5.63, "HSE06+D3(BJ)": -5.81, "rev-vdW-DF2": -5.23, "RPBE+D3(0)": -4.68}, "deepest_minimum_over_an_adatom_on_the_perfect_sheet_eV": {"r²SCAN+rVV10": -5.57, "HSE06+D3(BJ)": -5.7, "rev-vdW-DF2": -5.0, "RPBE+D3(0)": -4.76}, "top_over_an_adatom_on_the_perfect_sheet_eV": {"r²SCAN+rVV10": -5.19, "HSE06+D3(BJ)": -5.33, "rev-vdW-DF2": -4.56, "RPBE+D3(0)": -4.27}}, "agreement": {"barrier_from_above": "The 4 functionals span 0.12 eV (32% of r²SCAN+rVV10's value), and agree on the sign.", "binding_energy": "The 4 functionals span 1.01 eV (17% of r²SCAN+rVV10's value), and agree on the sign.", "top_over_the_free_atom": "The 4 functionals span 1.13 eV (20% of r²SCAN+rVV10's value), and agree on the sign."}, "the_guest's_vibrations_per_cm": {"about": "Harmonic, and negative where imaginary. The sheet is held still, so the top's lowest, which is taken as the one along the path, can be real. Those under about 100, or 200 for H, are within the noise.", "at_the_landing_from_above": [170, 271, 278], "at_the_top": [-105, 321, 336]}, "what_zero_point_energy_would_add_to_the_barrier_eV": 0.0, "rates": {"about": "Passages a second of an atom at the upper landing, by harmonic transition-state theory with no tunnelling: the prefactor times exp(−barrier/kT). The prefactor has only the guest's own vibrations and zero-point energy, with the sheet held still and soft or imaginary modes taken as at least 50 cm⁻¹, so it's rough, by a factor of ten or more. It leaves out getting away on the far side, and the atom's leaving, pairing or etching the sheet by easier ways.", "at_25_C": {"log10_of_the_prefactor_per_s": 12.5, "log10_of_the_rate_per_s": {"r²SCAN+rVV10": 6.1, "HSE06+D3(BJ)": 6.3, "rev-vdW-DF2": 4.9, "RPBE+D3(0)": 4.3}, "spread_in_decades": 2.0}, "at_400_C": {"log10_of_the_prefactor_per_s": 12.5, "log10_of_the_rate_per_s": {"r²SCAN+rVV10": 9.7, "HSE06+D3(BJ)": 9.8, "rev-vdW-DF2": 9.2, "RPBE+D3(0)": 8.9}, "spread_in_decades": 0.9}}, "landing_from_above": {"height_A": 0.72, "nearest_neighbours_A": {"B": [2.02, 2.02], "N": [2.07, 2.07]}, "moment_in_the_guest's_paw_sphere_muB": 0.0, "guest_bader_charge_e": 0.14, "largest_move_of_a_sheet_atom_A": 0.55, "sheet_bonds_opened": ["B–B from 1.94 to 2.83 Å"], "cell_moment_muB": 0, "gap_between_the_cells_levels_at_Γ_eV": {"r²SCAN+rVV10": 2.68, "HSE06+D3(BJ)": 3.52}}, "top_of_the_path": {"height_A": 0.0, "nearest_neighbours_A": {"B": [1.95, 1.95], "N": [2.02, 2.02]}, "moment_in_the_guest's_paw_sphere_muB": 0.0, "guest_bader_charge_e": -0.15, "largest_move_of_a_sheet_atom_A": 0.61, "sheet_bonds_opened": ["B–B from 1.94 to 2.92 Å"], "cell_moment_muB": 0, "gap_between_the_cells_levels_at_Γ_eV": {"r²SCAN+rVV10": 2.78, "HSE06+D3(BJ)": 3.64}, "energy_of_deforming_the_sheet_alone_eV": 1.59}, "path": {"about": "From above to below, in r²SCAN+rVV10 on the quicker settings. Energies count from the landing from above, and the images' include the smearing's entropy. Images are only roughly relaxed, on springs, and can lie a few per cent over a saddle. Of two humps in a hop that mirror each other only one was climbed.", "steps": [{"minimum_eV": 0.0, "height_A": 0.72, "nearest_neighbours_A": {"B": [2.02, 2.02], "N": [2.07, 2.07]}}, {"hop": "climbed", "top_eV": 0.39, "images_height_A": [0.72, 0.45, -0.0, -0.38, -0.72], "images_eV": [0.0, 0.16, 0.39, 0.21, 0.0], "images_cell_moment_muB": [0.0, 0.0, 0.0, 0.0, 0.0]}, {"minimum_eV": 0.0, "height_A": -0.72, "nearest_neighbours_A": {"B": [2.02, 2.02], "N": [2.07, 2.07]}}], "crosses_this_far_from_the_axis_A": 0.1}, "structures": {"about": "Cartesian positions in Å, from r²SCAN+rVV10, of the guest and then of 24 of the sheet's atoms about its way.", "cell": [[14.99, 0.0, 0.0], [-7.495, 12.982, 0.0], [0.0, 0.0, 14.0]], "empty": ["B -1.98 2.48 0.00", "N -0.88 1.57 0.00", "N -1.92 3.93 0.01", "B 1.91 -3.95 0.01", "B 0.84 -1.61 0.00", "N 1.96 -2.52 0.01", "B 1.81 0.07 0.00", "N 3.16 -0.43 0.00", "B 0.48 2.24 -0.01", "N 1.76 1.56 -0.01", "N 0.55 3.78 -0.01", "B 3.23 -1.86 0.01", "B 4.38 0.32 0.00", "B 3.02 2.39 -0.01", "N 4.32 1.76 0.00", "N -4.36 -0.31 0.00", "N -3.00 -2.36 -0.01", "B -3.14 0.48 0.00", "N -1.80 -0.02 -0.01", "N -3.26 1.88 0.01", "B -0.56 -3.82 -0.01", "N 0.64 -4.62 0.00", "B -1.70 -1.53 -0.01", "N -0.47 -2.30 -0.01"], "landing_from_above": ["Se 0.06 -0.03 0.89", "B -1.81 2.49 0.22", "N -0.52 1.86 0.26", "N -1.85 3.96 0.10", "B 1.85 -3.97 0.11", "B 0.50 -1.92 0.30", "N 1.81 -2.51 0.27", "B 1.91 0.53 0.29", "N 3.08 -0.31 0.27", "B 0.65 2.59 0.03", "N 1.92 1.89 -0.02", "N 0.64 4.02 -0.13", "B 3.07 -1.77 0.27", "B 4.36 0.39 0.10", "B 3.17 2.58 -0.14", "N 4.39 1.82 -0.05", "N -4.35 -0.38 0.10", "N -3.16 -2.56 -0.11", "B -3.06 0.32 0.23", "N -1.87 -0.47 0.27", "N -3.07 1.77 0.27", "B -0.65 -4.03 -0.12", "N 0.62 -4.71 -0.04", "B -1.92 -1.86 0.05", "N -0.68 -2.61 0.00"], "top_of_the_path": ["Se 0.09 -0.05 0.00", "B -1.81 2.49 -0.12", "N -0.52 1.86 -0.23", "N -1.84 3.96 -0.16", "B 1.85 -3.97 0.20", "B 0.49 -1.94 0.25", "N 1.81 -2.51 0.16", "B 1.93 0.55 -0.25", "N 3.08 -0.31 -0.16", "B 0.66 2.61 -0.38", "N 1.94 1.93 -0.45", "N 0.64 4.04 -0.38", "B 3.06 -1.76 0.00", "B 4.37 0.39 -0.20", "B 3.19 2.60 -0.40", "N 4.40 1.83 -0.30", "N -4.35 -0.38 0.16", "N -3.18 -2.58 0.38", "B -3.06 0.32 0.13", "N -1.87 -0.48 0.23", "N -3.06 1.77 0.00", "B -0.66 -4.06 0.39", "N 0.62 -4.73 0.29", "B -1.93 -1.88 0.38", "N -0.70 -2.64 0.45"]}, "run_times": ["r²SCAN+rVV10 relaxations of the perfect sheet's unit in VASP, at eight lattice constants (2 atoms): 412 s on 8 vCPUs (AMD EPYC).", "r²SCAN+rVV10 relaxation in VASP, with any trials of other spin states, 6 runs (70 to 71 atoms): 876 to 7,587 s each on 16 vCPUs (AMD EPYC).", "a search for resting places and paths, by the learned potential PET-MAD-S 1.6 (71 atoms): 374 s on 8 vCPUs (AMD EPYC).", "r²SCAN+rVV10 relaxation of one image across its path, in VASP, 3 runs (71 atoms): 662 to 940 s each on 16 vCPUs (AMD EPYC, Intel Xeon).", "r²SCAN+rVV10 search for a saddle in VASP, with the guest's vibrations and any trials of other spin states there (71 atoms): 1,137 s on 16 vCPUs (AMD EPYC).", "single points in VASP, with any trials of other spin states, by r²SCAN+rVV10, rev-vdW-DF2, RPBE+D3(0), 3 runs (70 to 71 atoms): 1,133 to 3,489 s each on 16 vCPUs (AMD EPYC, Intel Xeon).", "single points in VASP, with any trials of other spin states, by r²SCAN+rVV10, HSE06+D3(BJ), 3 runs (70 to 71 atoms): 428 to 506 s each on 32 vCPUs (AMD EPYC).", "single points in VASP, with any trials of other spin states, by r²SCAN+rVV10 (70 atoms): 2,446 s on 16 vCPUs (AMD EPYC).", "the guest's vibrations by finite differences, in r²SCAN+rVV10, in VASP (71 atoms): 375 s on 16 vCPUs (Intel Xeon).", "single points in VASP, with any trials of other spin states, by r²SCAN+rVV10, rev-vdW-DF2, RPBE+D3(0) (1 atoms): 380 s on 8 vCPUs (AMD EPYC).", "single points in VASP, with any trials of other spin states, by r²SCAN+rVV10, HSE06+D3(BJ) (1 atoms): 263 s on 8 vCPUs (AMD EPYC).", "single points in VASP, with any trials of other spin states, by r²SCAN+rVV10 (1 atoms): 141 s on 8 vCPUs (AMD EPYC)."]}